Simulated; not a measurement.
{"formula": "SrLa3As4", "space_group": "P2/c", "property": "orbital make-up of the electronic states", "method": {"name": "r²SCAN+rVV10, with Löwdin's projections of the states", "program": "our DFT code", "known_error": "In our tests on 61 crystals, our DFT code and VASP agreed within 0.05 eV on a centre and 1 point on a share nine times in ten, but another choice of orbitals often changes a share by 10 to 60% of itself, and typically moves a centre by 0.1 eV, or by 0.3 for an early metal's d and 0.7 for a metal's p."}, "notes": ["Our DFT code projects the states on free atoms' orbitals, made orthogonal by Löwdin's method, and our own script averages over energy, so counts and shares are approximate.", "A shell's centre is the mean energy of the middle 80% of its filled states, over all its element's atoms, and its marks are the means around their 10% and 90% points. Its count includes its share of the bonds, so a formally empty shell has one too.", "Energies are from the Fermi level, and states are counted down to −12 eV, or −17 for La 5d, As 4s and As 4p. A shell may have gaps between its marks, so its centre is a mean and needn't be a level. Weight in a distant band can pull a mark far out, and the centre too.", "Densities of states are of both spins, and are converged to about 5%, except beside narrow peaks and in dips. Those at the Fermi level are averaged over about 0.1 eV, so beside a steep edge they take in its tail.", "The rest of the states lies in shells that aren't named, such as most elements' outer s, or in no orbital, as between the atoms. Most metals' empty p shells aren't projected on, so their neighbours' counts and shares take in part of that weight.", "The empty d shell of Sr is projected on for the shares, and not for the counts.", "The d shells of Sr and La are wide enough to take in part of the neighbours' states, so their weight in the filled states and at the Fermi level can be too high.", "The f shell of La is empty in the free atom, so its count is mixed in from other states, and its weight in the filled states and at the Fermi level depends much on the projection."], "values": {"filled_shells": {"La 5d": {"electrons_per_atom": 1.9, "centre_eV": null, "lower_mark_eV": null, "upper_mark_eV": -0.5}, "La 4f": {"electrons_per_atom": 0.2, "centre_eV": -0.67, "lower_mark_eV": -3.9, "upper_mark_eV": -0.1}, "As 4s": {"electrons_per_atom": 1.6, "centre_eV": -9.1, "lower_mark_eV": -9.9, "upper_mark_eV": -8.8}, "As 4p": {"electrons_per_atom": 4.1, "centre_eV": -1.06, "lower_mark_eV": -2.4, "upper_mark_eV": -0.2}}, "states_at_the_fermi_level_per_eV_per_atom": 0.76, "mean_states_per_eV_per_atom_in_ranges_from_the_fermi_level": {"−1.5 to 0 eV": 1.42, "−0.3 to 0 eV": 1.1, "0 to 0.3 eV": 0.37, "0 to 1.5 eV": 0.12}, "shares_at_the_fermi_level_percent": {"As 4p": 74, "La 5d": 10, "La 4f": 7, "Sr 4d": 5, "the rest": 3}, "states_at_the_fermi_level_per_eV_per_atom_of_its_element": {"Sr 4d": 0.32, "La 5d": 0.2, "La 4f": 0.15, "As 4s": 0.003, "As 4p": 1.13}}, "structure": {"cell": {"a": 7.598, "b": 8.775, "c": 7.603, "beta": 109.6}, "sites": [["Sr", "2e", 0, 0.1243, 0.25], ["La", "2e", 0, 0.6263, 0.25], ["La", "2f", 0.5, 0.3742, 0.25], ["La", "2f", 0.5, 0.8762, 0.25], ["As", "4g", 0.2514, 0.38, 0.5056], ["As", "4g", 0.2602, 0.1302, 0.9977]], "relaxed_in": "r²SCAN+rVV10", "starting_structure": "a calculated one from the Alexandria database"}, "ground_state": {"method": "r²SCAN+rVV10", "program": "our DFT code", "energy_above_hull_meV_per_atom": 74, "magnetic_order": "none"}, "notes_on_the_results": {"notes": ["Part of La 5d lies far down, among the s bands, which pull its lower mark down to −8.3 eV, and can pull its centre too, which comes out at −1.80 eV, so neither is given as a value.", "Within 1.5 eV of the Fermi level the density of states, per eV and atom and averaged over about 0.1 eV, is highest (2.53) at −1.00 eV. It stays above half of that from −1.28 to −0.58 eV. Unaveraged, it is under 0.002, as in a gap or a very light band, from about +0.49 to +0.89 eV."]}, "run_times": {"this_property": ["Our DFT code, r²SCAN+rVV10 single point with density of states, 2 runs (16 atoms, 100 k-points, 648-point k-mesh for the density of states): 2.3 to 2.8 min each on 16 vCPUs (Intel Xeon).", "Of these, the runs added for the analysis of the shells (methods run: r²SCAN+rVV10) used 36 vCPU-minutes.", "Of these, the runs added for the analysis of the Fermi level (methods run: r²SCAN+rVV10) used 45 vCPU-minutes.", "A calculation may also rest on runs that weren't added for it."]}}